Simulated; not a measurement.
{"title": "A matched pair for the selective deposition of Ru: Ru(tmm)(CO)₃, with thiophene as the inhibitor, on Ru(0001) and on SiO₂", "precursor": "Ru(tmm)(CO)₃ [tricarbonyl(trimethylenemethane)ruthenium]", "inhibitor": "thiophene", "series": ["Selective deposition: Ru(tmm)(CO)₃ [tricarbonyl(trimethylenemethane)ruthenium], after each inhibitor, on two surfaces. The first is bare Ru(0001), and the second is amorphous SiO₂ with 4.1 OH per nm²"], "method": "Plane-wave PAW DFT, on periodic slabs. Learned potentials quenched any glass and proposed the poses and paths, and r²SCAN+rVV10 refined the lowest, so it gives the structures, bond lengths and charges. The other functionals' energies are single points on those structures, with hybrids only where the slab has a gap. A lower pose or path may exist, and only a few sorts of first reaction were searched. On a layer those were up to three sorts at what is left of the surface, and one attack on the inhibitor.", "known_errors": "Such calculations failed our test of whether they predict a measured selectivity. A kinetic rule, which we fixed beforehand, turned their energies into a call of growth on one surface, on the other, or with no selectivity. It was right for 22 of 50 published cases (44%), where always saying “no selectivity” is right for 25. Of the 25 selective cases it got 6 and had 3 backwards, and it called 9 of the other 25 selective. Where all the functionals agreed it was right for 19 of 38. On 24 further cases it got 11, as does that same guess. This tests the slabs, the energies and that rule together, and says nothing of any one energy's accuracy. The simpler comparisons of rates that are given here weren't tested themselves, and neither they nor the methods' agreement should be read as a forecast of whether or where a film grows. Each surface is one small, ideal patch, which is taken to stay as it is. A rate is that of the most reactive site that was found, however scarce, so a face with few such sites can seem as reactive as one with many. Steps, grain boundaries, dirt, later reactions, the precursor's decomposition in the gas and the growth of nuclei are left out, so a ratio of first steps' rates isn't a film's selectivity. This method's transition states missed our check against measurements: r²SCAN+rVV10 put 18 of 19, mostly of small molecules on silicon and metals, lower against the gas than experiments do, and was off by 0.38 eV on average (76% of their mean size, or 3.7 decades in a rate at 250 °C), and rev-vdW-DF2 by 0.30 eV (59%). A second check judged r²SCAN+rVV10's mean errors by pass marks that we fixed beforehand. Its measurements are mostly of small molecules, and its desorptions mostly of weakly bound ones, near 200 K. The 55 free-energy barriers to desorption from metals were 22% off, mostly too high, which passes, but is no better than guessing one value for all (rev-vdW-DF2 was 30% off, mostly too low, and misses). Without Au and Ag r²SCAN+rVV10's error is 32%, which would miss. The 31 on bare oxides and graphite were 18% off, which passes (rev-vdW-DF2 was 29% off, and misses). The 20 prefactors of desorption were 1.5 decades off, mostly too high, which only just passes, but is no better than guessing one value for all. The 16 free-energy barriers to a first reaction on metals were 26% off, mostly too low, which misses (rev-vdW-DF2 was 26% off, mostly too low, and misses). The 14 free-energy barriers to a layer's decomposition on metals were 51% off, mostly too high, which misses, and is no better than guessing one value for all (rev-vdW-DF2 was 50% off, and misses). The worst was four times too high, in a perfect layer that left its fragments no free site, and 3 more layers gave no value. The 10 chances that a precursor reacts at a collision were 4.2 decades off, too high in 8, which misses, and is no better than guessing one value for all (rev-vdW-DF2 was 4.0 decades off, too high in 8, and misses). About half of those references are our estimates from the dose that saturates a face, whereas the calculation is for its best site. The 12 chances that H₂ or CH₄ reacts at a collision with a metal were 1.6 decades off, too high in 12, which passes (rev-vdW-DF2 was 1.0 decades off, too high in 10, and passes). The 43 full layers' densities were 27% off, which misses. On metals the outcome was right for 42 of 43 molecules that react on heating, and 18 of 27 that leave whole, which misses. Another 5 of its slowest cases hadn't ended. No rate was checked for a precursor of Mo, Ru or Hf, on a native oxide, or for any precursor on a layer. The SiO₂ slab isn't in its lowest form. The values here count from the slab as it was prepared, unless they say otherwise.", "definitions": "Energies are electronic ones, in eV, with no zero-point term. A binding energy, a top and a reaction energy count from the surface and the molecule apart, and are negative where they lie lower. A reaction's top is its highest saddle, or what stands in for one, and its products may lie higher still. Its barrier is that top above the whole molecule's bound state, as it's given. No barrier was searched between that state and the gas or a path's start, so the desorption barrier is taken as the binding's size. A reaction's values are those of the site where its path was followed, and its product may lie lower at another. A table of the fastest reaction's rates takes each method's own fastest at each temperature. But on a layer each reaction's way in from the gas was followed too, and gives the top where it's the harder step. A star marks what is bound to the surface, and ·H a molecule or ligand that has taken up a hydrogen.", "rates": {"about": "Rates are by transition-state theory, from each named method's energies on r²SCAN+rVV10's structures, with a value for each temperature. The spread is the range of the methods' logarithms. rev-vdW-DF2 and optB88-vdW are close kin, so their agreement shows little. Gases are ideal, with their translation, rigid rotation, symmetry number and spin. Calculated vibrations are r²SCAN+rVV10's harmonic ones, of the whole molecule and of the surface's light atoms that it engages. A small imaginary one counts as real, and any under 50 cm⁻¹ is raised to that. Estimated vibrations come from a rule of ours, which turns a gas's rigid motions into soft vibrations and is fitted to calculated ones, so their prefactors are only typical ones. On 919 calculated states, most of them outside that fit, it misses the free energy's thermal part by 12% on average (about 13-fold in a rate at 280 °C), and by far more with bulky ligands, so it's shifted to match a like calculated state where there is one. For a bulky precursor that is bonded or reacting on an insulator's layer, that shift instead comes from fits of ours to how tightly its structure is held, made on about 4,000 calculated states. With each face left out in turn, they miss those states' thermal part by 5% on average (about threefold in a rate at 250 °C). They're less sure in the most crowded states, and at a top that is no saddle. On a conductor's layer the same fits are used, and are less sure, since they were made on insulators. They're corrected there by half of their mean miss on the clean face, for that precursor or else for others. Every site is taken to cover 0.2 nm², to match the calculated one, to ignore its neighbours and to trap each molecule that strikes it while it's empty. Desorption follows from that by detailed balance. “At once” marks a constant over kT/h, about 10¹³ s⁻¹, where this theory fails and no spread is given. A reaction's rate is how fast an unreacted site is converted for good, if that were its only reaction. A product can fall back until its by-product leaves, or until a further step uses it up, which is assumed to take a second. Only the time that a site spends unreacted is counted, unless a reaction's note says otherwise, so a rate can exceed that step's. An H atom that splits off an arriving molecule on a metal is assumed not to return. The rate includes the wait for a molecule, so it can't exceed the collisions, and methods that all reach that limit may still differ on the barrier. Tunnelling, other conformers and a weakly bound molecule's free gliding are left out, so the spread isn't the whole error. These are single steps on an ideal face, and not rates of growth.", "celsius": [150, 250, 350], "pressures_Pa": {"precursor": 10, "inhibitor": 100}}, "surfaces": {"Ru(0001)": {"is": "bare Ru(0001)", "work_function_eV": {"r²SCAN+rVV10": 5.15}}, "SiO₂": {"is": "amorphous SiO₂ with 4.1 OH per nm²", "note": "This is one patch of 1.5 nm² of one glass, whose sites differ from each other and from other patches'. It has strained small rings, and hollows about 5 Å deep.", "its_form_here": "These are the values of another form of the surface, 0.02 eV below the prepared one in r²SCAN+rVV10, to which it relaxed once a molecule was taken off.", "slab's_band_edges_from_the_vacuum_eV": {"r²SCAN+rVV10": {"highest_filled": -7.92, "lowest_empty": -1.73}, "HSE06-D3(BJ)": {"highest_filled": -8.86, "lowest_empty": -1.55}}}}, "precursor_on_the_clean_surfaces": {"Ru(0001)": {"cell": "1.01 nm², 64 atoms before the gas, 3×3 k-points and 540 eV", "doubts": ["Some of these results are doubtful; see the notes after them."], "whole_molecule": {"shortest_distances_Å": {"its C to the face's Ru": 2.0, "its Ru to the face's Ru": 2.66, "its O to the face's Ru": 2.19}, "its_most_stretched_bond": "Ru–C, by 61%", "bader_charge_of_the_bound_molecule_e": -1.39, "binding_energy_eV": {"r²SCAN+rVV10": -4.17, "rev-vdW-DF2": -3.54, "optB88-vdW": -3.2, "spread": "0.97 eV (23%)"}, "vibrations": "calculated", "desorption": {"log10_prefactor_per_second_at_250_C": 18.9, "log10_rate_constant_per_second": {"r²SCAN+rVV10": [-32.3, -22.5, -15.8], "rev-vdW-DF2": [-24.7, -16.3, -10.7], "optB88-vdW": [-20.7, -13.1, -8.0], "spread": [11.6, 9.4, 7.8]}}}, "fastest_reaction_by_r²SCAN+rVV10_at_250_C": {"equation": "Ru(tmm)(CO)₃ → C₇H₅O₃Ru* + H*, by C–H scission", "doubts": ["Its top is the highest structure on the lowest way through all that DFT's search calculated, and may be no true saddle.", "Some of these results are doubtful; see the notes after them."], "sort": "scission of one of its C–H bonds", "lengths_at_its_top_Å": {"C–H, parting": 1.57}, "bader_charge_of_the_gas's_atoms_at_its_end_e": -1.74, "reaction_energy_eV": {"r²SCAN+rVV10": -4.55, "rev-vdW-DF2": -3.88, "optB88-vdW": -3.49, "spread": "1.06 eV (23%)"}, "vibrations": "calculated", "log10_prefactor_per_second_at_250_C": 13.1, "notes_on_the_results": {"doubts": ["An approximate top stands in for its transition state, so its rate is rough."]}}, "other_reactions": [{"equation": "Ru(tmm)(CO)₃ → Ru(tmm)(CO)₂* + CO*", "doubts": ["Some of these results are doubtful; see the notes after them."], "r²SCAN+rVV10": {"reaction_energy_eV": -4.26}, "notes_on_the_results": {"doubts": ["At 250 °C its product mostly falls back.", "Its top has no imaginary vibration among the atoms that were moved, so it's very flat, or needs more of the face to move.", "Its reaction energy is that of a lower form of the product, to which no way was calculated."]}}], "notes_on_the_results": {"doubts": ["The bound molecule has a bond far longer than in the gas (Ru–C, by 61%), so it's only loosely called whole. Its binding, and the barriers that count from it, are those of a molecule that has already opened or partly come apart."]}}, "SiO₂": {"cell": "1.45 nm², 101 atoms before the gas, 1×1 k-points and 540 eV", "whole_molecule": {"shortest_distances_Å": {"its O to the face's H": 2.04}, "bader_charge_of_the_bound_molecule_e": 0.04, "binding_energy_eV": {"r²SCAN+rVV10": -0.86, "rev-vdW-DF2": -0.73, "optB88-vdW": -1.06, "HSE06-D3(BJ)": -0.93, "ωB97M-V": -0.89, "spread": "0.33 eV (38%)"}, "vibrations": "calculated", "desorption": {"log10_prefactor_per_second_at_250_C": 17.6, "log10_rate_constant_per_second": {"r²SCAN+rVV10": [8.8, 10.5, 11.6], "rev-vdW-DF2": [10.3, 11.7, 12.7], "optB88-vdW": [6.3, 8.5, 9.9], "HSE06-D3(BJ)": [7.9, 9.8, 11.0], "ωB97M-V": [8.4, 10.2, 11.4], "spread": [4.0, 3.2, 2.8]}}}, "fastest_reaction_by_r²SCAN+rVV10_at_250_C": {"equation": "O–H* + Ru(tmm)(CO)₃ → O–Ru(CO)₃(tmm·H)*", "doubts": ["Some of these results are doubtful; see the notes after them."], "sort": "addition of the face's O–H to its tmm ligand and its Ru", "lengths_at_its_top_Å": {"O–H, parting": 1.51, "H–C, forming": 1.3, "Ru–O, forming": 3.41}, "bader_charge_of_the_gas's_atoms_at_its_end_e": 0.73, "reaction_energy_eV": {"r²SCAN+rVV10": -1.23, "rev-vdW-DF2": -1.05, "optB88-vdW": -1.39, "HSE06-D3(BJ)": -1.19, "ωB97M-V": -1.33, "spread": "0.34 eV (28%)"}, "vibrations": "calculated", "log10_prefactor_per_second_at_250_C": 12.0, "notes_on_the_results": {"doubts": ["By r²SCAN+rVV10 at 250 °C its product mostly falls back, so its rate rests on the assumed further step, and would be higher if that is quicker.", "Its reaction energy is that of a lower form of the product, to which no way was calculated."]}}, "other_reactions": [{"equation": "Ru(tmm)(CO)₃ → Ru(tmm)(CO)₂* + CO", "doubts": ["Some of these results are doubtful; see the notes after them."], "r²SCAN+rVV10": {"reaction_energy_with_the_by_product_in_the_gas_eV": 0.93}, "notes_on_the_results": {"doubts": ["Its saddle is very loose, or another motion's."]}}]}}, "inhibitor_on_the_clean_surfaces": {"Ru(0001)": {"cell": "1.01 nm², 64 atoms before the gas, 3×3 k-points and 510 eV", "whole_molecule": {"shortest_distances_Å": {"its S to the face's Ru": 2.34, "its C to the face's Ru": 2.13}, "its_most_stretched_bond": "C–S, by 6%", "bader_charge_of_the_bound_molecule_e": -0.36, "binding_energy_eV": {"r²SCAN+rVV10": -2.95, "rev-vdW-DF2": -2.62, "optB88-vdW": -2.44, "spread": "0.51 eV (17%)"}, "vibrations": "calculated", "desorption": {"log10_prefactor_per_second_at_250_C": 18.3, "log10_rate_constant_per_second": {"r²SCAN+rVV10": [-16.3, -9.6, -5.2], "rev-vdW-DF2": [-12.4, -6.5, -2.5], "optB88-vdW": [-10.2, -4.7, -1.0], "spread": [6.1, 4.9, 4.2]}}}, "fastest_reaction_by_r²SCAN+rVV10_at_250_C": {"equation": "thiophene → C₄H₄S*, with its ring open", "sort": "scission of its C–S bond", "lengths_at_its_top_Å": {"C–S, parting": 1.97}, "bader_charge_of_the_gas's_atoms_at_its_end_e": -0.8, "reaction_energy_eV": {"r²SCAN+rVV10": -4.03, "rev-vdW-DF2": -3.63, "optB88-vdW": -3.39, "spread": "0.64 eV (16%)"}, "vibrations": "calculated", "log10_prefactor_per_second_at_250_C": 13.5}, "other_reactions": [{"equation": "thiophene → C₄H₃S* + H*, by C–H scission", "r²SCAN+rVV10": {"reaction_energy_eV": -2.74}}]}}, "inhibitor_layers": {"Ru(0001)": {"form": "a layer of C₄H₄S from thiophene, held by S–Ru and C–Ru bonds (thiophene → C₄H₄S*)", "molecules_in_the_cell": 4, "molecules_per_nm2": 2.5, "height_Å": 2.9, "bonds_to_the_face": {"C–Ru": {"for_each_molecule": 5.2, "mean_Å": 2.15}, "S–Ru": {"for_each_molecule": 2.2, "mean_Å": 2.39}}, "share_of_the_face_hidden_from_above": 0.8, "widest_opening_from_above_Å": 3.0, "widest_opening_with_one_missing_Å": 3.6, "energy_of_adding_the_first_eV": {"r²SCAN+rVV10": -4.26, "rev-vdW-DF2": -3.84, "optB88-vdW": -3.59, "spread": "0.67 eV (16%)"}, "notes_on_the_results": {"doubts": ["With one more molecule, other bonds changed as DFT relaxed it, so a denser layer of further products may form."]}}, "SiO₂": {"no_layer": "No layer was built, since by r²SCAN+rVV10 the whole molecule leaves within a second even at 100 °C, and no reaction that was found would leave a lasting product within an hour at 1 kPa and up to 400 °C."}}, "precursor_on_a_full_layer": {"Ru(0001)": {"cell": "1.57 nm², with 136 atoms in the slab and its layer, 2×2 k-points and a cutoff of 540 eV", "whole_molecule": {"shortest_distances_Å": {"its H to the face's Ru": 2.73}, "height_of_its_Ru_above_the_undisturbed_layer's_highest_heavy_atom_Å": 2.8, "bader_charge_of_the_bound_molecule_e": -0.05, "binding_energy_eV": {"r²SCAN+rVV10": -0.86, "rev-vdW-DF2": -0.7, "optB88-vdW": -0.9, "spread": "0.20 eV (23%)"}, "vibrations": "estimated", "desorption": {"log10_prefactor_per_second_at_250_C": 17.6, "log10_rate_constant_per_second": {"r²SCAN+rVV10": [8.6, 10.4, 11.5], "rev-vdW-DF2": [10.6, 11.9, 12.8], "optB88-vdW": [8.2, 10.0, 11.2], "spread": [2.4, 1.9, 1.6]}}}, "fastest_reaction_by_r²SCAN+rVV10_at_250_C": {"equation": "Ru(tmm)(CO)₃ → Ru(tmm)(CO)₂* + CO*", "doubts": ["Some of these results are doubtful; see the notes after them."], "sort": "scission of its Ru–CO bond", "lengths_at_its_top_Å": {"Ru–C, parting": 2.58}, "reaction_energy_eV": {"r²SCAN+rVV10": -1.64, "rev-vdW-DF2": -1.35, "optB88-vdW": -1.5, "spread": "0.29 eV (18%)"}, "vibrations": "estimated", "log10_prefactor_per_second_at_250_C": 12.1, "notes_on_the_results": {"doubts": ["Its saddle wasn't followed down to the reactants and the products."]}}, "other_reactions": [{"equation": "Ru(tmm)(CO)₃ → C₇H₅O₃Ru* + H*, by C–H scission", "r²SCAN+rVV10": {"reaction_energy_eV": -0.14}}, {"equation": "[C₄H₄S]* + Ru(tmm)(CO)₃ → [C₄H₄S]Ru(tmm)(CO)₂* + CO, where the inhibitor's group is in square brackets"}]}}, "comparison": {"about": "These are calculated steps on ideal slabs, and no forecast of whether or where a film grows, even where the methods agree. A rule that we built on such steps called 22 of 50 published cases of selective deposition rightly (44%), where always saying “no selectivity” gets 25. What follows comes from the same states as the rates above. The precursor's uptake is how often an empty site gains it for at least a second. Where the bound molecule stays that long, every collision is assumed to count, less any that a calculated saddle before that state turns back. Otherwise it's the collisions times the chance of its likeliest reaction that leaves its central atom there. It has a range where a product can fall back or carry that atom off, or where the whole molecule, if it ignored its neighbours, would fill most sites but leaves within a second, as the further step that uses that state up takes a second or no time. Where r²SCAN+rVV10 has a by-product leave within that second, its calculated exit is the further step, and gives no range. By our own criterion the inhibitor stays where a lone molecule takes the layer's form within 100 s at 100 Pa, and then can't return to the gas within a second. A form that loses an H to a metal, or an acidic one to a bare metallic nitride's N or a metal's adsorbed O (whose hop to the metal is assumed), stays instead unless it's over 0.2 eV uphill in free energy, with that H adsorbed or gone as H₂ at 0.1 Pa, and always where we lack the H's energy. The layer is then taken to be complete, unless heat removes one of its molecules, or takes one over the top of a scission on a metal (other than a β hydrogen's), within a second, which may only thin it, and the precursor then has no rate. Nor has it where a form that wouldn't last crosses such a top, or loses one of two fragments other than H, sooner than it returns to the gas. Otherwise, where no form stays the surface is taken to be clean, though a few molecules may still break there, and where only another form does, whose layer wasn't calculated, the precursor has no rate. A layer is full by our own cut-off on what a further molecule gains, and a missing molecule's site is as it was before the inhibitor came. Further bonds, cross-links and reactions of a molecule's leftover ligands are left out, and only a few sorts of loss were searched. A form that has given off a by-product is assumed not to return, though on a hydroxylated oxide it might, by taking a neighbouring OH's proton.", "the_inhibitor's_fate": {"Ru(0001)": {"note": "These leave out its decomposition, which has no calculated rate.", "r²SCAN+rVV10": ["stays unless it decomposes", "stays unless it decomposes", "stays unless it decomposes"], "rev-vdW-DF2": ["stays unless it decomposes", "stays unless it decomposes", "stays unless it decomposes"], "optB88-vdW": ["stays unless it decomposes", "stays unless it decomposes", "stays unless it decomposes, but may thin as its last molecule goes back"]}, "SiO₂": {"r²SCAN+rVV10": ["doesn't stay", "doesn't stay", "doesn't stay"], "rev-vdW-DF2": ["doesn't stay", "doesn't stay", "doesn't stay"], "optB88-vdW": ["doesn't stay", "doesn't stay", "doesn't stay"], "HSE06-D3(BJ)": ["doesn't stay", "doesn't stay", "doesn't stay"], "ωB97M-V": ["doesn't stay", "doesn't stay", "doesn't stay"]}}, "log10_of_the_precursor's_uptake_on_Ru(0001)_over_that_on_SiO₂": {"without the inhibitor": {"r²SCAN+rVV10": [7.6, 8.0, "7.0 to 9.6"], "rev-vdW-DF2": [8.5, "7.9 to 9.6", "7.5 to 11.0"], "optB88-vdW": [4.5, "4.7 to 6.4", "4.8 to 8.3"], "spread": [4.0, 3.3, 2.7]}}, "at_250_C": {"the inhibitor": "By r²SCAN+rVV10, on Ru(0001) the inhibitor stays unless it decomposes, and on SiO₂ it doesn't stay. On Ru(0001) no rate is given for the layer's loss by heat or H₂. The film's own surface is like Ru(0001), so in this model further doses of the inhibitor would fare on the film as they do there.", "without the inhibitor": "By r²SCAN+rVV10, on Ru(0001) the precursor binds by 4.2 eV and stays, and is assumed to be taken up at every collision, which is an upper limit, as any barrier on its way in is left out. On Ru(0001) its bound state already has a bond far longer than in the gas, and so is partly reacted. On SiO₂ the precursor is taken up by reacting (O–H* + Ru(tmm)(CO)₃ → O–Ru(CO)₃(tmm·H)*), at about 10^-4 s⁻¹. Its calculated uptake is at least tenfold faster on Ru(0001) by all 3 methods."}}, "run_times": {"about": "Measured hours of all the calculations that this pair draws on, most of which other records share. A card is a GPU.", "programs": ["dft", "dft", "PET-MAD-S 1.6.0", "simple-dftd3 1.7"], "r²SCAN+rVV10": {"core_hours": 1019.71}, "rev-vdW-DF2": {"core_hours": 179.65}, "optB88-vdW": {"core_hours": 164.33}, "HSE06-D3(BJ)": {"core_hours": 1.41, "card_hours": 0.06}, "ωB97M-V": {"core_hours": 5.04, "card_hours": 0.13}, "searches, and other runs": {"core_hours": 321.76, "card_hours": 0.18}}}